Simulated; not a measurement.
{"material": "amorphous SiO₂/largely crystalline HfO₂ with an oxide layer of 50% Ce and 50% Mg", "family": "dipole layers between amorphous silica and largely crystalline hafnia", "design": {"dopant": "Ce", "codopant": "Mg", "share": 50}, "added_cations_1e14_per_cm2": {"Ce": 3.63, "Mg": 3.63}, "method": "Learned potentials made this structure. NEP89 quenched the two films, and PET-MAD relaxed them, and then, with every mass set to 25 u, melted the middle of the stack at 5000 K, held it at 3200 K for 4.5 ps, cooled it to 1400 K in 9 ps and then to 100 K, and relaxed it. r²SCAN at 500 eV (PAW, Γ point, dipole correction) then relaxed it for up to 12 steps, towards 0.12 eV/Å. Atoms tagged 0 stayed where the potentials put them, and those tagged 2 moved as one body. The undoped stacks' and crystalline oxides' values were calculated beforehand in the DFT code, with the same PAW files. A threshold shift is the vacuum step of a blank, which is the same stack with a layer of HfO₂, less this stack's.", "check_against_measurements": "This method missed its check: for six elements, differences between mean shifts were 0.32 V off, where 0.25 was allowed and predicting no change gives 0.44. That supports a large change's direction, and not its size. The other quantities are unchecked. No measured shift was compared for Ce.", "limits": "There is no silicon channel, gate metal or fixed charge, and the layer was put at the interface by hand. The potentials have no explicit long-range electrostatics. PET-MAD's energies favour large dipoles more than r²SCAN's do, so it probably exaggerates differences between layers. The slab's free faces can set its gap. The melt's height is fixed by an assumed volume for each oxide, which the added thickness mostly repeats.", "note": "This is one small glass. Its step scatters from glass to glass by 0.6 to 1.2 V, depending on the layer, so only the mean of many is a prediction. A state's shares are as the DFT code divides it among the atoms, and another division would give other shares.", "zero_of_the_shifts": "The blank only adds HfO₂ to HfO₂, which should shift nothing, yet its vacuum step lies 0.26 ± 0.05 V from that of the stack with no layer, for an unknown cause. So the zero of these shifts is unsure by about that much, and those from the blank were mostly more negative than the measured ones.", "threshold_shift_of_all_cells_V": {"mean": -0.422, "standard_error": 0.064, "cells": 125, "mean_from_the_stack_with_no_layer": -0.147}, "r2SCAN": {"vacuum_step_hafnia_less_silica_eV": -2.186, "slab_gap_eV": 1.009, "highest_filled_state_shares": {"O": 0.94, "Si": 0.04, "Hf": 0.0, "Ce": 0.0, "Mg": 0.01}, "lowest_empty_state_shares": {"O": 0.04, "Si": 0.0, "Hf": 0.0, "Ce": 0.96, "Mg": 0.0}, "threshold_shift_V": 0.667, "largest_force_left_eV_per_angstrom": 1.217, "dopants": {"Ce": {"effective_coordination_number": 4.44, "oxygen_bond_angstrom": 2.229, "share_of_its_oxygens_on_Si": 0.32, "share_of_its_oxygens_on_Hf": 0.64}, "Mg": {"effective_coordination_number": 4.2, "oxygen_bond_angstrom": 2.008, "share_of_its_oxygens_on_Si": 0.57, "share_of_its_oxygens_on_Hf": 0.29}}, "Si_O_Si_bridges": 41, "oxygens_on_one_Si": 14, "O_O_bonds": 0}, "structure_from_the_learned_potentials": {"cell_angstrom": [10.5, 10.5, 29.0], "elements": "O Si O Si O O O Si O O Si Si O O Si Si O Si O Si O O O O O O Si O O Si Si O Si O O O O O O O O O Si O Si Si Si Si O O O O O O O O Si Si O O O O Si Si O O Si O O O O Si O O Hf O Hf O O O O O O O Hf Hf O Hf O O O O O O O O O O O Hf O Hf O O O Hf Hf O Hf O Hf O O O O Hf O O O O O Hf Hf Hf O Hf O Hf O O O O O Hf Hf O Hf Hf Hf O Hf O Hf O Ce Mg O O O Mg O O O Ce O O O O Mg Ce O O Ce Mg", "tags": "10011010111001110001011000111001110010000001100101111000100010110011111012112111111111122212211122222221211122212221212122211111222121122221112211111111111111111111", "positions_angstrom": [[6.574, 1.709, 12.262], [8.084, 5.656, 6.673], [2.458, 1.23, 7.87], [0.432, 10.285, 12.522], [4.07, 6.408, 10.091], [4.621, 7.228, 5.578], [2.51, 2.932, 9.884], [8.967, 0.831, 7.258], [3.177, 7.05, 12.832], [5.905, 8.399, 10.638], [2.65, 3.263, 11.438], [7.81, 8.662, 6.875], [7.625, 8.585, 8.508], [8.507, 6.49, 10.887], [3.016, 6.363, 11.372], [6.672, 9.317, 9.597], [8.011, 5.58, 8.302], [2.859, 3.557, 5.84], [8.404, 7.239, 6.346], [6.071, 5.238, 12.844], [5.014, 1.647, 7.316], [1.146, 3.043, 12.01], [7.367, 5.141, 13.856], [6.356, 9.006, 6.243], [0.539, 3.223, 8.038], [4.599, 8.04, 8.042], [5.661, 2.606, 11.354], [9.741, 4.309, 10.324], [6.041, 6.837, 12.575], [5.016, 5.669, 5.992], [3.93, 6.607, 8.468], [7.415, 0.013, 10.465], [1.217, 7.38, 9.259], [2.881, 4.818, 11.686], [9.648, 1.973, 6.309], [4.716, 5.544, 7.57], [0.771, 0.276, 10.967], [10.43, 6.488, 9.026], [6.643, 5.344, 5.908], [5.637, 10.237, 8.832], [2.336, 6.854, 8.226], [2.965, 3.714, 7.452], [6.07, 1.26, 8.463], [6.05, 4.227, 11.579], [5.898, 8.422, 12.268], [10.417, 3.417, 6.519], [4.815, 8.59, 6.512], [8.334, 10.008, 11.676], [9.85, 0.458, 8.552], [9.388, 9.19, 10.681], [0.01, 5.404, 12.614], [9.326, 0.336, 12.701], [1.717, 7.147, 10.782], [3.967, 4.629, 5.245], [7.546, 1.38, 7.816], [0.984, 8.976, 9.117], [10.078, 0.706, 16.422], [3.644, 0.997, 6.727], [3.87, 9.921, 6.297], [9.304, 4.615, 6.288], [4.034, 2.504, 11.882], [1.226, 3.705, 5.537], [9.119, 5.669, 9.609], [10.223, 3.912, 11.89], [8.76, 9.914, 6.47], [3.258, 1.998, 5.481], [10.468, 10.036, 9.747], [9.748, 0.432, 18.019], [5.796, 2.257, 9.743], [10.285, 9.602, 16.053], [7.483, 8.97, 12.615], [2.073, 2.758, 8.404], [10.268, 3.106, 18.271], [3.287, 9.036, 21.933], [8.35, 3.747, 18.419], [8.519, 7.79, 20.141], [1.535, 7.922, 22.218], [1.646, 0.071, 19.017], [3.058, 7.964, 18.073], [1.308, 5.544, 18.941], [2.288, 5.442, 15.925], [8.839, 5.317, 19.535], [6.506, 4.684, 19.13], [0.966, 1.511, 16.254], [3.263, 1.206, 19.595], [3.103, 6.621, 19.543], [4.782, 10.407, 19.501], [10.286, 0.009, 23.321], [8.534, 4.107, 23.747], [5.033, 4.106, 23.754], [4.894, 0.21, 16.454], [8.537, 1.301, 23.696], [1.538, 9.361, 23.745], [5.094, 7.36, 19.915], [1.761, 0.19, 13.371], [1.48, 7.825, 20.144], [10.285, 9.037, 21.932], [8.534, 9.359, 23.747], [5.035, 6.549, 23.697], [3.287, 5.256, 23.323], [10.282, 1.259, 21.736], [3.287, 0.006, 23.324], [1.532, 6.551, 23.69], [8.488, 2.18, 20.037], [1.531, 1.302, 23.694], [10.429, 1.545, 19.526], [10.301, 6.693, 19.611], [3.178, 2.828, 15.252], [6.786, 0.007, 23.323], [3.288, 3.787, 21.932], [8.534, 2.671, 22.221], [10.267, 7.81, 17.908], [6.781, 3.788, 21.934], [3.287, 1.26, 21.741], [5.036, 9.358, 23.75], [5.056, 3.63, 18.213], [6.78, 6.51, 21.741], [8.262, 4.66, 16.719], [6.783, 9.038, 21.931], [8.802, 1.346, 15.685], [10.285, 6.509, 21.737], [8.534, 7.922, 22.221], [6.784, 5.256, 23.325], [1.386, 9.063, 17.698], [3.736, 5.033, 18.549], [8.639, 8.407, 16.612], [4.829, 4.919, 13.822], [6.868, 0.86, 16.339], [1.538, 4.109, 23.747], [3.286, 6.51, 21.74], [5.039, 1.3, 23.699], [3.419, 2.354, 17.942], [8.537, 6.548, 23.691], [6.929, 5.759, 15.764], [6.976, 6.578, 19.59], [10.286, 3.785, 21.932], [5.035, 7.92, 22.222], [1.537, 2.671, 22.22], [10.286, 5.257, 23.32], [7.074, 10.085, 18.256], [6.534, 0.898, 19.614], [7.167, 7.202, 17.608], [5.034, 2.67, 22.224], [6.784, 1.262, 21.739], [2.906, 0.869, 15.306], [7.924, 2.089, 13.607], [6.754, 2.226, 17.994], [7.181, 9.448, 15.792], [5.04, 2.44, 20.066], [4.99, 3.327, 14.826], [6.379, 2.046, 14.903], [5.175, 7.122, 15.771], [8.568, 7.104, 15.194], [1.833, 4.07, 17.187], [1.627, 2.444, 20.154], [0.383, 8.676, 12.847], [2.504, 9.435, 16.096], [5.557, 4.352, 16.429], [2.783, 8.94, 12.937], [5.157, 8.71, 17.186], [4.724, 9.238, 12.941], [9.14, 3.157, 12.703], [9.263, 6.984, 12.833], [3.66, 6.233, 14.635]]}, "structure_after_r2SCAN": {"cell_angstrom": [10.5, 10.5, 29.0], "elements": "O Si O Si O O O Si O O Si Si O O Si Si O Si O Si O O O O O O Si O O Si Si O Si O O O O O O O O O Si O Si Si Si Si O O O O O O O O Si Si O O O O Si Si O O Si O O O O Si O O Hf O Hf O O O O O O O Hf Hf O Hf O O O O O O O O O O O Hf O Hf O O O Hf Hf O Hf O Hf O O O O Hf O O O O O Hf Hf Hf O Hf O Hf O O O O O Hf Hf O Hf Hf Hf O Hf O Hf O Ce Mg O O O Mg O O O Ce O O O O Mg Ce O O Ce Mg", "tags": "10011010111001110001011000111001110010000001100101111000100010110011111012112111111111122212211122222221211122212221212122211111222121122221112211111111111111111111", "positions_angstrom": [[6.521, 2.162, 12.386], [8.084, 5.656, 6.673], [2.458, 1.23, 7.87], [0.599, 10.28, 12.44], [4.11, 6.401, 10.076], [4.621, 7.228, 5.578], [2.544, 2.884, 9.864], [8.967, 0.831, 7.258], [3.299, 6.888, 12.84], [5.798, 8.517, 10.711], [2.676, 3.241, 11.401], [7.81, 8.662, 6.875], [7.625, 8.585, 8.508], [8.521, 6.438, 10.883], [3.061, 6.337, 11.342], [6.654, 9.31, 9.61], [8.011, 5.58, 8.302], [2.859, 3.557, 5.84], [8.404, 7.239, 6.346], [6.254, 5.273, 12.601], [5.014, 1.647, 7.316], [1.189, 2.974, 11.969], [7.658, 5.216, 13.466], [6.356, 9.006, 6.243], [0.539, 3.223, 8.038], [4.599, 8.04, 8.042], [5.678, 2.832, 11.221], [9.76, 4.267, 10.262], [5.98, 6.861, 12.595], [5.016, 5.669, 5.992], [3.93, 6.607, 8.468], [7.444, -0.018, 10.522], [1.225, 7.379, 9.265], [2.851, 4.796, 11.593], [9.648, 1.973, 6.309], [4.716, 5.544, 7.57], [0.766, 0.329, 10.896], [10.43, 6.488, 9.026], [6.643, 5.344, 5.908], [5.637, 10.237, 8.832], [2.336, 6.854, 8.226], [2.965, 3.714, 7.452], [6.07, 1.26, 8.463], [6.102, 4.445, 11.207], [5.875, 8.445, 12.338], [10.417, 3.417, 6.519], [4.815, 8.59, 6.512], [8.418, 9.85, 11.626], [9.85, 0.458, 8.552], [9.446, 9.093, 10.622], [0.139, 5.363, 12.481], [9.397, 0.232, 12.629], [1.76, 7.14, 10.781], [3.967, 4.629, 5.245], [7.546, 1.38, 7.816], [0.984, 8.976, 9.117], [10.869, 0.046, 16.061], [3.644, 0.997, 6.727], [3.87, 9.921, 6.297], [9.304, 4.615, 6.288], [4.109, 2.572, 11.783], [1.226, 3.705, 5.537], [9.124, 5.648, 9.586], [10.3, 3.885, 11.804], [8.76, 9.914, 6.47], [3.258, 1.998, 5.481], [10.482, 10.036, 9.711], [10.583, -0.377, 17.657], [5.874, 2.262, 9.721], [10.953, 8.956, 15.597], [7.507, 8.915, 12.6], [2.073, 2.758, 8.404], [11.056, 2.368, 17.822], [4.099, 8.279, 21.484], [9.131, 3.01, 17.888], [9.321, 7.036, 19.695], [2.347, 7.164, 21.77], [2.546, -0.683, 18.491], [3.768, 7.269, 17.605], [2.092, 4.785, 18.526], [2.827, 4.865, 15.637], [9.635, 4.586, 19.014], [7.296, 3.906, 18.673], [1.836, 0.728, 15.978], [4.092, 0.464, 19.131], [3.865, 5.877, 19.066], [5.643, 9.649, 19.076], [11.098, -0.748, 22.873], [9.346, 3.349, 23.299], [5.845, 3.348, 23.306], [5.608, -0.529, 16.254], [9.349, 0.543, 23.248], [2.35, 8.603, 23.296], [5.875, 6.613, 19.428], [1.942, 0.132, 13.27], [2.287, 7.048, 19.74], [11.097, 8.279, 21.483], [9.346, 8.601, 23.298], [5.847, 5.792, 23.249], [4.099, 4.499, 22.875], [11.094, 0.502, 21.288], [4.099, -0.752, 22.875], [2.344, 5.793, 23.242], [9.297, 1.438, 19.594], [2.343, 0.544, 23.245], [11.244, 0.825, 19.09], [11.119, 5.966, 19.159], [3.878, 2.256, 14.856], [7.598, -0.75, 22.875], [4.1, 3.029, 21.484], [9.346, 1.913, 21.773], [11.101, 7.168, 17.507], [7.593, 3.03, 21.485], [4.099, 0.502, 21.293], [5.848, 8.6, 23.302], [5.839, 2.91, 17.676], [7.592, 5.753, 21.293], [8.957, 3.955, 16.237], [7.595, 8.281, 21.483], [9.545, 0.798, 15.52], [11.097, 5.751, 21.288], [9.346, 7.164, 21.772], [7.596, 4.498, 22.877], [2.166, 8.413, 17.09], [4.506, 4.283, 18.083], [9.333, 7.905, 16.515], [5.175, 4.627, 13.599], [7.598, 0.148, 15.947], [2.35, 3.351, 23.298], [4.099, 5.752, 21.291], [5.851, 0.543, 23.251], [4.234, 1.617, 17.47], [9.349, 5.79, 23.242], [7.587, 5.267, 15.52], [7.787, 5.762, 19.196], [11.098, 3.027, 21.483], [5.847, 7.162, 21.774], [2.349, 1.913, 21.771], [11.098, 4.499, 22.872], [7.995, 9.32, 17.877], [7.372, 0.197, 19.206], [7.893, 6.518, 17.299], [5.846, 1.912, 21.775], [7.596, 0.504, 21.291], [3.873, 0.264, 14.824], [8.236, 1.782, 13.331], [7.526, 1.486, 17.578], [7.912, 8.767, 15.42], [5.85, 1.686, 19.618], [5.641, 2.825, 14.158], [6.858, 1.338, 14.679], [5.832, 6.518, 15.636], [9.272, 6.559, 15.074], [2.581, 3.309, 16.744], [2.461, 1.689, 19.693], [0.555, 8.67, 12.736], [3.138, 8.697, 15.365], [6.306, 3.693, 15.937], [2.577, 8.589, 13.28], [5.915, 8.047, 17.075], [4.743, 9.228, 13.198], [9.246, 3.134, 12.657], [9.432, 6.946, 12.774], [4.109, 5.945, 14.505]]}, "run_times": ["melt and quench of 2 cells with the learned potential PET-MAD, 64 runs (164 atoms): 2,116 to 5,305 s each on 4 vCPUs (AMD EPYC, Intel Xeon).", "r²SCAN relaxation, 128 runs (164 atoms): 418 to 20,547 s each on 16 vCPUs (AMD EPYC, Intel Xeon).", "HSE06 single point, 4 runs (164 atoms): 503 to 865 s each on 16 vCPUs (AMD EPYC, Intel Xeon)."]}